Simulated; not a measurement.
{"formula": "CaAl", "space_group": "I4/mmm", "property": "Bader charges", "method": {"name": "r²SCAN, with Bader's analysis of the density", "program": "our DFT code", "known_error": "In our tests on over 100 crystals, our DFT code's and VASP's mean charges of an element differed by 0.01 e in the median, and by about 0.3 e at most, in perchlorates, where our DFT code's match a calculation with all the electrons."}, "notes": ["A Bader charge is not an oxidation state: in a salt it's usually smaller, and in an alloy it also counts how the atoms share the space.", "Our own script averages the atoms' charges, and gives any maximum of the density on a bond between two like atoms of a non-metal or metalloid to those atoms.", "Electrons between the atoms, as in an electride, count as an atom's unless the density has a maximum there."], "structure": {"cell": {"a": 6.971, "c": 8.487}, "sites": [["Ca", "4d", 0, 0.5, 0.25], ["Ca", "4e", 0, 0, 0.1947], ["Al", "8h", 0.3028, 0.3028, 0]], "relaxed_in": "r²SCAN", "starting_structure": "a calculated one from the Alexandria database"}, "values": {"mean_charges_e": {"Ca": 1.27, "Al": -1.27}, "mean_basin_volumes_Å3": {"Ca": 15.8, "Al": 35.8}}, "ground_state": {"method": "r²SCAN", "program": "our DFT code", "energy_above_hull_meV_per_atom": 21, "magnetic_order": "none"}, "notes_on_the_results": {"notes": ["The remaining notes are on the crystal's structure and ground state.", "Another structure of this formula, one built by analogy with a form of EuAl, in space group Pmmn, lies 21 meV per atom below the crystal."]}, "run_times": {"this_property": ["Our DFT code, r²SCAN single point with Bader charges (8 atoms, 432 k-points): 20 s on 4 vCPUs (Intel Xeon)."]}}